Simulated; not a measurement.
{"formula": "AgCrO2", "space_group": "R-3m", "property": "Bader charges", "method": {"name": "r²SCAN+U (U = 1 eV on Cr), with Bader's analysis of the density", "program": "our DFT code", "known_error": "In our tests on over 100 crystals, our DFT code's and VASP's mean charges of an element differed by 0.01 e in the median, and by about 0.3 e at most, in perchlorates, where our DFT code's match a calculation with all the electrons."}, "notes": ["A Bader charge is not an oxidation state: in a salt it's usually smaller, and in an alloy it also counts how the atoms share the space.", "Our own script averages the atoms' charges, and gives any maximum of the density on a bond between two like atoms of a non-metal or metalloid to those atoms.", "The remaining notes are on the crystal's structure and ground state.", "In our tests on oxides, the gap in r²SCAN with a U missed measured ones by 0.5 eV on average, and was about as often too wide as too narrow.", "r²SCAN+U can choose the wrong magnetic order, or give one to a crystal that really has none."], "values": {"mean_charges_e": {"Ag": 0.52, "Cr": 1.86, "O": -1.19}, "mean_basin_volumes_Å3": {"Ag": 17.9, "Cr": 7.7, "O": 11.2}}, "structure": {"cell": {"a": 2.996, "c": 18.548}, "sites": [["Ag", "3a", 0, 0, 0], ["Cr", "3b", 0, 0, 0.5], ["O", "6c", 0, 0, 0.1131]], "relaxed_in": "r²SCAN+U (U = 1 eV on Cr)", "starting_structure": "a measured one from the Crystallography Open Database"}, "ground_state": {"method": "r²SCAN+U", "program": "our DFT code", "energy_above_hull_meV_per_atom": 0, "magnetic_order": "antiferromagnetic"}, "run_times": {"this_property": ["Our DFT code, r²SCAN+U single point with Bader charges (8 atoms, 512 k-points, spin-polarised): 16 s on 4 vCPUs (AMD EPYC)."]}}